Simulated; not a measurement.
{"material": "amorphous SiO₂/largely crystalline HfO₂ with an oxide layer of 75% Th and 25% Mg", "family": "dipole layers between amorphous silica and largely crystalline hafnia", "design": {"dopant": "Th", "codopant": "Mg", "share": 25}, "added_cations_1e14_per_cm2": {"Mg": 1.81, "Th": 5.44}, "method": "Learned potentials made this structure. NEP89 quenched the two films, and PET-MAD relaxed them, and then, with every mass set to 25 u, melted the middle of the stack at 5000 K, held it at 3200 K for 4.5 ps, cooled it to 1400 K in 9 ps and then to 100 K, and relaxed it. r²SCAN at 500 eV (PAW, Γ point, dipole correction) then relaxed it for up to 12 steps, towards 0.12 eV/Å. Atoms tagged 0 stayed where the potentials put them, and those tagged 2 moved as one body. The undoped stacks' and crystalline oxides' values were calculated beforehand in the DFT code, with the same PAW files. A threshold shift is the vacuum step of a blank, which is the same stack with a layer of HfO₂, less this stack's.", "check_against_measurements": "This method missed its check: for six elements, differences between mean shifts were 0.32 V off, where 0.25 was allowed and predicting no change gives 0.44. That supports a large change's direction, and not its size. The other quantities are unchecked. No measured shift was compared for Th.", "limits": "There is no silicon channel, gate metal or fixed charge, and the layer was put at the interface by hand. The potentials have no explicit long-range electrostatics. PET-MAD's energies favour large dipoles more than r²SCAN's do, so it probably exaggerates differences between layers. The slab's free faces can set its gap. The melt's height is fixed by an assumed volume for each oxide, which the added thickness mostly repeats.", "note": "This is one small glass. Its step scatters from glass to glass by 0.6 to 1.2 V, depending on the layer, so only the mean of many is a prediction. A state's shares are as the DFT code divides it among the atoms, and another division would give other shares.", "zero_of_the_shifts": "The blank only adds HfO₂ to HfO₂, which should shift nothing, yet its vacuum step lies 0.26 ± 0.05 V from that of the stack with no layer, for an unknown cause. So the zero of these shifts is unsure by about that much, and those from the blank were mostly more negative than the measured ones.", "threshold_shift_of_all_cells_V": {"mean": -0.426, "standard_error": 0.066, "cells": 126, "mean_from_the_stack_with_no_layer": -0.151}, "r2SCAN": {"vacuum_step_hafnia_less_silica_eV": -1.18, "slab_gap_eV": 4.276, "highest_filled_state_shares": {"O": 0.94, "Si": 0.0, "Hf": 0.02, "Th": 0.02, "Mg": 0.02}, "lowest_empty_state_shares": {"O": 0.4, "Si": 0.0, "Hf": 0.6, "Th": 0.0, "Mg": 0.0}, "threshold_shift_V": -0.234, "largest_force_left_eV_per_angstrom": 0.829, "dopants": {"Mg": {"effective_coordination_number": 4.29, "oxygen_bond_angstrom": 2.006, "share_of_its_oxygens_on_Si": 0.2, "share_of_its_oxygens_on_Hf": 0.8}, "Th": {"effective_coordination_number": 5.96, "oxygen_bond_angstrom": 2.357, "share_of_its_oxygens_on_Si": 0.25, "share_of_its_oxygens_on_Hf": 0.75}}, "Si_O_Si_bridges": 44, "oxygens_on_one_Si": 8, "O_O_bonds": 0}, "structure_from_the_learned_potentials": {"cell_angstrom": [10.5, 10.5, 29.0], "elements": "O O O O O Si Si O Si Si Si O Si Si O O O Si O Si Si O O Si Si Si O O O O O Si O O O O O O O O Si O O O Si O O O O O O O O Si O O O Si Si O Si Si Si O Si O Si O O O O O Hf O O O Hf O Hf O O O O O O O Hf O O O Hf Hf O O O O Hf O O O O O O Hf Hf O Hf O Hf O O Hf O O Hf Hf O O Hf O Hf O Hf O Hf O Hf O O Hf O Hf O O Hf O O O O O O O Hf Hf O O O Th Mg O O Th O O O O O Th O Th Th O Mg Th O O", "tags": "1010110000001111001011010011000100110011101000010101110010110100101101102112222212121122122122212121111111122221112221122112111222121212212112111111111111111111111111", "positions_angstrom": [[1.831, 8.884, 11.336], [6.463, 9.793, 5.108], [6.782, 2.866, 16.715], [7.145, 3.904, 5.489], [3.014, 3.824, 12.562], [9.518, 0.8, 8.941], [5.062, 9.721, 5.946], [4.737, 3.018, 6.032], [2.286, 0.317, 6.026], [1.471, 7.931, 7.295], [6.609, 5.971, 8.382], [3.157, 4.156, 7.762], [2.967, 8.12, 12.222], [2.061, 5.017, 11.933], [1.395, 8.192, 8.9], [1.632, 5.19, 15.265], [5.326, 6.929, 8.007], [5.747, 4.28, 6.224], [1.187, 8.64, 16.394], [3.699, 2.698, 7.222], [1.479, 9.505, 9.846], [2.242, 5.02, 10.318], [3.79, 0.089, 5.39], [3.433, 2.208, 12.443], [8.681, 3.822, 6.057], [6.807, 9.943, 8.376], [0.042, 10.278, 9.73], [7.032, 8.424, 12.191], [4.597, 8.189, 5.837], [6.177, 4.528, 7.775], [0.676, 4.201, 8.401], [3.409, 1.48, 9.577], [8.748, 3.639, 7.677], [8.982, 10.395, 5.169], [8.749, 3.689, 14.883], [6.905, 5.913, 9.977], [1.889, 9.407, 6.738], [8.011, 6.479, 7.661], [9.75, 2.252, 9.62], [7.899, 0.518, 9.013], [2.116, 4.047, 9.026], [4.516, 2.015, 8.441], [2.133, 1.439, 12.992], [9.978, 0.842, 7.386], [9.97, 1.032, 5.77], [5.452, 10.163, 7.486], [8.366, 7.775, 5.346], [2.168, 2.521, 9.56], [2.732, 6.909, 7.043], [4.036, 1.757, 11.025], [0.962, 0.732, 5.162], [4.679, 2.041, 13.479], [8.11, 5.025, 12.323], [5.89, 9.2, 11.349], [9.45, 2.54, 5.41], [2.49, 1.681, 6.9], [9.005, 7.161, 11.138], [7.912, 9.303, 5.687], [8.618, 8.117, 12.41], [6.227, 9.232, 9.746], [9.066, 6.73, 6.401], [8.275, 5.714, 10.875], [4.341, 6.862, 6.698], [4.889, 5.607, 5.792], [5.632, 0.685, 13.508], [9.337, 5.275, 5.719], [9.725, 3.718, 8.938], [9.62, 9.338, 12.666], [0.046, 7.358, 6.731], [0.613, 4.931, 12.649], [9.274, 4.811, 10.001], [7.828, 9.237, 7.321], [9.694, 9.5, 22.352], [4.613, 0.761, 18.214], [2.878, 6.063, 18.173], [0.307, 0.751, 22.072], [7.026, 7.75, 23.443], [5.874, 2.5, 23.882], [4.435, 2.498, 22.362], [3.066, 9.492, 23.824], [2.803, 6.441, 12.386], [0.622, 6.001, 23.888], [9.968, 0.82, 18.176], [5.875, 6.004, 23.882], [6.433, 4.711, 18.777], [9.502, 2.507, 20.253], [7.027, 4.251, 23.448], [3.065, 5.995, 23.836], [4.31, 9.459, 20.245], [0.308, 4.249, 22.075], [9.692, 2.501, 22.354], [2.918, 7.742, 19.615], [3.029, 0.749, 21.877], [5.555, 4.248, 22.066], [3.066, 2.491, 23.841], [2.606, 8.411, 13.802], [9.693, 6.001, 22.35], [7.058, 2.354, 19.771], [0.623, 2.498, 23.892], [2.012, 2.225, 19.342], [7.103, 9.568, 20.093], [4.188, 4.0, 17.876], [9.358, 5.992, 15.891], [5.673, 2.651, 18.325], [9.407, 5.203, 13.843], [6.574, 5.992, 16.318], [0.327, 9.301, 18.124], [5.556, 7.747, 22.056], [4.438, 5.997, 22.361], [3.032, 7.736, 21.876], [8.314, 2.504, 23.82], [8.268, 7.836, 19.738], [1.089, 4.559, 19.244], [9.143, 4.054, 18.068], [1.775, 7.746, 23.461], [1.773, 4.246, 23.468], [8.282, 4.25, 21.863], [9.015, 6.004, 20.181], [5.028, 6.164, 17.629], [8.282, 0.755, 21.863], [7.023, 0.751, 23.445], [4.119, 6.905, 15.842], [3.278, 0.761, 19.767], [8.314, 9.501, 23.812], [3.057, 4.3, 19.581], [4.336, 2.602, 20.199], [8.35, 0.693, 19.675], [3.03, 4.238, 21.884], [0.624, 9.498, 23.889], [4.439, 9.497, 22.354], [7.305, 0.434, 17.954], [1.775, 0.746, 23.463], [9.199, 8.0, 17.905], [0.31, 7.751, 22.067], [8.062, 4.204, 19.766], [5.875, 9.5, 23.875], [8.314, 6.004, 23.815], [9.623, 9.472, 20.112], [8.284, 7.748, 21.86], [6.028, 9.131, 16.523], [4.064, 6.028, 20.245], [5.553, 0.75, 22.06], [0.248, 2.729, 18.641], [5.817, 9.507, 18.558], [8.702, 7.218, 13.795], [4.2, 8.178, 18.102], [4.44, 8.455, 11.644], [1.806, 2.687, 15.026], [7.894, 4.546, 16.529], [10.425, 1.532, 14.68], [4.802, 10.039, 14.256], [3.726, 9.2, 15.931], [7.026, 0.982, 14.229], [2.054, 9.842, 19.026], [6.608, 7.49, 18.602], [5.867, 0.187, 11.966], [1.008, 7.562, 19.04], [8.343, 1.465, 15.842], [9.205, 9.75, 15.639], [0.725, 5.83, 17.295], [0.548, 9.927, 14.311], [2.292, 0.595, 15.645], [2.868, 6.418, 14.491], [7.842, 7.842, 16.01], [2.751, 10.492, 9.464], [0.823, 3.281, 16.831]]}, "structure_after_r2SCAN": {"cell_angstrom": [10.5, 10.5, 29.0], "elements": "O O O O O Si Si O Si Si Si O Si Si O O O Si O Si Si O O Si Si Si O O O O O Si O O O O O O O O Si O O O Si O O O O O O O O Si O O O Si Si O Si Si Si O Si O Si O O O O O Hf O O O Hf O Hf O O O O O O O Hf O O O Hf Hf O O O O Hf O O O O O O Hf Hf O Hf O Hf O O Hf O O Hf Hf O O Hf O Hf O Hf O Hf O Hf O O Hf O Hf O O Hf O O O O O O O Hf Hf O O O Th Mg O O Th O O O O O Th O Th Th O Mg Th O O", "tags": "1010110000001111001011010011000100110011101000010101110010110100101101102112222212121122122122212121111111122221112221122112111222121212212112111111111111111111111111", "positions_angstrom": [[1.798, 8.986, 11.298], [6.463, 9.793, 5.108], [6.822, 3.192, 16.355], [7.145, 3.904, 5.489], [3.284, 4.02, 12.496], [9.495, 0.831, 8.936], [5.062, 9.721, 5.946], [4.737, 3.018, 6.032], [2.286, 0.317, 6.026], [1.471, 7.931, 7.295], [6.609, 5.971, 8.382], [3.157, 4.156, 7.762], [2.985, 8.244, 12.131], [2.238, 5.103, 11.839], [1.421, 8.231, 8.89], [1.127, 5.86, 14.946], [5.326, 6.929, 8.007], [5.747, 4.28, 6.224], [1.238, 8.671, 16.179], [3.699, 2.698, 7.222], [1.482, 9.573, 9.793], [2.354, 5.118, 10.226], [3.79, 0.089, 5.39], [3.684, 2.406, 12.37], [8.681, 3.822, 6.057], [6.807, 9.943, 8.376], [0.056, 10.323, 9.669], [7.047, 8.383, 12.184], [4.597, 8.189, 5.837], [6.177, 4.528, 7.775], [0.676, 4.201, 8.401], [3.44, 1.53, 9.6], [8.748, 3.639, 7.677], [8.982, 10.395, 5.169], [9.303, 3.866, 14.789], [6.924, 5.914, 9.976], [1.889, 9.407, 6.738], [8.011, 6.479, 7.661], [9.734, 2.276, 9.621], [7.876, 0.549, 8.99], [2.123, 4.07, 9.014], [4.516, 2.015, 8.441], [2.321, 1.675, 12.785], [9.978, 0.842, 7.386], [9.97, 1.032, 5.77], [5.452, 10.163, 7.486], [8.366, 7.775, 5.346], [2.193, 2.567, 9.607], [2.732, 6.909, 7.043], [4.215, 1.878, 10.949], [0.962, 0.732, 5.162], [4.969, 2.197, 13.332], [8.319, 5.368, 12.383], [5.944, 9.196, 11.297], [9.45, 2.54, 5.41], [2.49, 1.681, 6.9], [9.02, 7.346, 10.878], [7.912, 9.303, 5.687], [8.696, 8.337, 12.138], [6.293, 9.151, 9.706], [9.066, 6.73, 6.401], [8.336, 5.84, 10.843], [4.341, 6.862, 6.698], [4.889, 5.607, 5.792], [5.721, 0.732, 13.35], [9.337, 5.275, 5.719], [9.719, 3.743, 8.948], [9.472, 9.723, 12.168], [0.046, 7.358, 6.731], [0.809, 4.826, 12.538], [9.283, 4.845, 10.004], [7.828, 9.237, 7.321], [9.801, 9.915, 22.014], [4.703, 1.196, 17.891], [2.819, 6.476, 17.981], [0.414, 1.166, 21.735], [7.133, 8.165, 23.105], [5.981, 2.915, 23.544], [4.542, 2.914, 22.025], [3.173, 9.907, 23.487], [2.816, 6.584, 12.301], [0.729, 6.416, 23.55], [9.981, 1.272, 17.79], [5.982, 6.419, 23.544], [6.647, 5.083, 18.384], [9.613, 2.894, 19.915], [7.133, 4.666, 23.11], [3.172, 6.41, 23.498], [4.319, 9.892, 19.917], [0.415, 4.664, 21.738], [9.798, 2.916, 22.017], [2.975, 8.127, 19.343], [3.136, 1.164, 21.539], [5.662, 4.664, 21.728], [3.173, 2.906, 23.503], [2.57, 8.592, 13.671], [9.8, 6.416, 22.013], [7.154, 2.757, 19.428], [0.73, 2.913, 23.554], [2.053, 2.688, 19.216], [7.164, 9.973, 19.808], [4.297, 4.509, 17.643], [9.134, 6.324, 15.727], [5.737, 3.098, 18.024], [9.717, 5.57, 13.858], [6.489, 6.36, 16.007], [0.334, 9.758, 17.671], [5.663, 8.162, 21.719], [4.544, 6.412, 22.024], [3.139, 8.152, 21.539], [8.42, 2.919, 23.482], [8.354, 8.26, 19.42], [1.094, 4.955, 18.952], [9.294, 4.383, 17.707], [1.881, 8.161, 23.124], [1.88, 4.66, 23.13], [8.389, 4.665, 21.525], [9.132, 6.409, 19.821], [5.013, 6.534, 17.36], [8.389, 1.17, 21.525], [7.13, 1.166, 23.108], [4.018, 7.23, 15.684], [3.323, 1.186, 19.39], [8.42, 9.916, 23.475], [3.077, 4.71, 19.302], [4.431, 3.005, 19.856], [8.431, 1.106, 19.356], [3.137, 4.653, 21.546], [0.73, 9.913, 23.551], [4.546, 9.912, 22.016], [7.383, 0.754, 17.648], [1.882, 1.162, 23.126], [9.306, 8.274, 17.614], [0.417, 8.166, 21.73], [8.237, 4.568, 19.429], [5.982, 9.915, 23.538], [8.421, 6.419, 23.477], [9.705, 9.911, 19.734], [8.391, 8.163, 21.522], [5.98, 9.484, 16.254], [4.194, 6.43, 19.917], [5.66, 1.166, 21.723], [0.396, 3.113, 18.245], [5.865, 9.904, 18.271], [9.209, 7.688, 13.586], [4.268, 8.528, 17.868], [4.452, 8.546, 11.559], [1.249, 2.892, 14.419], [7.844, 4.887, 16.3], [10.122, 1.487, 14.058], [4.686, 10.201, 14.002], [3.588, 9.555, 15.766], [7.111, 0.832, 14.128], [2.145, 10.4, 18.381], [6.736, 7.917, 18.249], [6.004, 0.212, 11.822], [1.058, 8.129, 18.838], [8.368, 1.686, 15.639], [9.378, 9.986, 15.657], [0.602, 6.401, 17.2], [0.397, 9.914, 13.951], [1.874, 0.69, 15.248], [2.76, 6.685, 14.408], [7.757, 8.196, 15.769], [2.772, 10.547, 9.468], [1.282, 3.456, 16.524]]}, "run_times": ["melt and quench of 2 cells with the learned potential PET-MAD, 64 runs (166 atoms): 3,061 to 6,061 s each on 4 vCPUs (AMD EPYC, Intel Xeon).", "r²SCAN relaxation, 127 runs (166 atoms): 162 to 914 s each on 16 vCPUs (AMD EPYC, Intel Xeon).", "HSE06 single point, 4 runs (166 atoms): 492 to 948 s each on 16 vCPUs (AMD EPYC, Intel Xeon)."]}